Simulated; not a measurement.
{"material": "amorphous Si₅₁Al₄₉ oxynitride with 6% N", "family": "silicate glasses and oxynitrides", "design": {"base": "Si", "second": "Al", "second_percent": 49, "third": null, "third_percent": 0, "fourth": null, "fourth_percent": 0, "nitrogen": 6}, "nominal_atomic_percent": {"Al": 18.12, "N": 3.78, "O": 59.24, "Si": 18.86}, "method": "One cell of this glass, which learned potentials quenched from the melt and DFT then relaxed. One cell's values scatter about the glass's. Springs kept the hot anions from pairing. So fast a quench leaves more disorder than a real glass has, and the composition may really crystallise or unmix. VASP then calculated the cells in r²SCAN+rVV10 at one k-point, without spin. A cell counts as relaxed if no force is over 0.15 eV/Å. A learned potential proposes how the ions follow a strain or a field, and directions in which it slides are pinned. That can leave one cell's modulus a fifth too high. The moduli are Voigt's averages, an upper bound. Neighbours are counted within 1.32 times the cation's usual distance to its three nearest anions, and their means are over the cations. The mean bond length averages each kind of bond's median. The formation energy is from the elements' crystals and molecules, whose runs had their own cutoff and k-meshes, with no correction. The electrons' responses are plain r²SCAN's. The spectrum is of independent electrons on a finer mesh, with the empty bands raised by HSE06's shift. Tauc's line is fitted where α is 30,000 to 200,000 per cm, and no gap is given where it ends well below the cells' lowest transitions. The index is at 633 nm, from ε∞ in a finite field, with that spectrum's dispersion.", "check_against_measurements": {"summary": "Against measurements on dense films and bulk glasses of oxides and oxynitrides, this method's mean error, and its root-mean-square error in a change, were: density 1% low and 5% (45 cases); Young's modulus 18% low and 21% (29 cases); index 1% high and 3% (34 cases); dielectric constant κ 3% low and 37% (76 cases); Tauc gap 13% low and 23% (31 cases, and 1 with no value). Over amorphous materials of all sorts, they were 1% high and 2% for 50 bond lengths, and 1% high and 13% for 53 coordination numbers. No formation energy or thermal conductivity was compared.", "properties": {"density": {"bar": "met", "least_change_taken_as_resolved": "12%"}, "Young's modulus": {"bar": "missed, with an error in a change of 21% (23% among films), against a bar of 11% and 64% for predicting no change", "least_change_taken_as_resolved": "26%"}, "refractive index": {"bar": "missed, with an error in a change of 4.1% among films, against a bar of 3.5% and 19% for predicting no change", "least_change_taken_as_resolved": "7%"}, "dielectric constant κ": {"bar": "missed, with an error in a change of 37% (45% among films), against a bar of 15% and 90% for predicting no change", "least_change_taken_as_resolved": "45%"}, "Tauc gap": {"bar": "missed, with an error in a change of 23%, against a bar of 9% and 39% for predicting no change", "least_change_taken_as_resolved": "26%"}, "mean bond length": {"bar": "missed, with an error in a change of 2.7% among films, against a bar of 2% and 22% for predicting no change", "least_change_taken_as_resolved": "4%"}, "mean coordination number": {"bar": "missed, with an error in a change of 13% (15% among films), against a bar of 10% and 69% for predicting no change", "least_change_taken_as_resolved": "17%"}}}, "atoms_in_the_cell": {"Al": 18, "N": 4, "O": 59, "Si": 19}, "density_g_per_cm3": 2.745, "youngs_modulus_gpa": 107.148, "mean_coordination": 4.297, "mean_bond_length_angstrom": 1.73, "formation_energy_ev_per_atom": -2.903, "bulk_modulus_gpa": 72.446, "shear_modulus_gpa": 42.74, "failures": [], "structure_from_the_learned_potential": {"cubic_cell_side_angstrom": 10.711, "positions_angstrom": {"Al": [[8.32, 2.584, 1.626], [6.865, 3.321, 8.267], [4.475, 3.593, 9.337], [10.466, 9.106, 4.503], [0.18, 7.414, 6.51], [4.45, 5.75, 1.398], [1.571, 7.27, 0.499], [3.587, 8.705, 1.839], [9.92, 7.787, 1.792], [9.231, 10.458, 6.932], [6.526, 9.724, 0.276], [5.27, 0.529, 8.418], [2.669, 1.576, 8.967], [0.731, 5.999, 3.707], [5.522, 2.14, 3.497], [2.728, 2.391, 1.469], [5.353, 6.936, 4.173], [9.301, 0.367, 9.611]], "N": [[1.848, 6.101, 9.764], [5.73, 10.325, 6.909], [8.471, 6.888, 1.238], [2.238, 9.061, 0.192]], "O": [[5.411, 4.295, 7.836], [10.492, 7.716, 0.056], [2.003, 1.493, 2.731], [4.42, 5.654, 3.305], [0.164, 10.441, 9.74], [8.508, 10.288, 0.373], [2.052, 1.179, 10.677], [9.734, 5.099, 10.394], [8.328, 4.273, 1.969], [0.117, 3.216, 8.991], [5.138, 0.374, 3.146], [4.235, 2.233, 0.511], [0.492, 10.426, 1.637], [0.681, 6.92, 2.176], [0.493, 7.5, 4.709], [10.458, 3.241, 6.358], [6.79, 1.701, 7.687], [6.713, 9.272, 4.659], [1.563, 1.542, 7.617], [7.118, 8.042, 7.055], [3.841, 4.08, 5.502], [10.142, 5.0, 4.275], [6.42, 3.677, 3.733], [3.494, 5.872, 7.384], [4.736, 9.285, 0.509], [3.702, 10.478, 9.017], [6.127, 0.596, 10.171], [8.385, 3.986, 8.507], [8.54, 9.797, 8.45], [8.606, 7.124, 9.033], [7.149, 6.13, 3.644], [3.24, 7.02, 1.367], [2.046, 4.916, 3.786], [6.135, 5.721, 1.241], [5.905, 1.757, 5.173], [9.706, 1.168, 7.929], [10.126, 5.887, 6.746], [4.048, 4.862, 10.612], [8.129, 4.388, 5.727], [6.177, 3.194, 9.943], [4.339, 2.005, 8.486], [8.878, 1.154, 2.518], [0.589, 10.56, 4.289], [9.998, 9.032, 6.229], [3.959, 3.094, 3.006], [5.062, 8.336, 2.96], [4.874, 7.867, 5.596], [5.812, 5.578, 5.609], [7.051, 9.772, 2.088], [2.676, 3.505, 9.165], [6.594, 8.646, 9.654], [2.612, 9.579, 2.945], [9.419, 9.126, 2.9], [8.172, 0.446, 5.793], [8.977, 2.38, 10.617], [1.537, 7.642, 7.529], [3.788, 7.845, 9.0], [1.904, 3.902, 0.973], [6.582, 2.091, 1.667]], "Si": [[8.669, 10.38, 2.022], [5.91, 9.721, 3.329], [1.239, 10.462, 0.181], [9.452, 3.696, 9.657], [0.178, 2.324, 7.626], [6.001, 8.869, 6.15], [2.369, 4.611, 10.321], [9.776, 4.631, 5.798], [4.585, 4.996, 6.604], [7.686, 8.365, 8.54], [5.78, 1.995, 0.281], [7.543, 5.683, 1.977], [2.618, 6.847, 8.398], [3.637, 9.153, 9.927], [1.494, 0.024, 2.981], [3.51, 4.372, 3.928], [9.259, 6.641, 10.432], [6.981, 4.779, 4.685], [6.684, 0.893, 6.227]]}}, "structure_relaxed_by_dft": {"cubic_cell_side_angstrom": 10.69, "positions_angstrom": {"Al": [[8.322, 2.578, 1.636], [6.861, 3.319, 8.244], [4.476, 3.592, 9.32], [10.432, 9.084, 4.501], [0.176, 7.402, 6.5], [4.439, 5.743, 1.396], [1.567, 7.256, 0.494], [3.571, 8.692, 1.835], [9.904, 7.768, 1.789], [9.21, 10.441, 6.918], [6.519, 9.693, 0.281], [5.278, 0.532, 8.407], [2.68, 1.57, 8.949], [0.719, 5.982, 3.693], [5.508, 2.138, 3.486], [2.72, 2.39, 1.465], [5.339, 6.926, 4.163], [9.266, 0.381, 9.596]], "N": [[1.835, 6.089, 9.737], [5.722, 10.303, 6.9], [8.446, 6.886, 1.227], [2.229, 9.05, 0.191]], "O": [[5.409, 4.289, 7.82], [10.475, 7.709, 0.057], [1.99, 1.506, 2.735], [4.403, 5.647, 3.299], [0.149, 10.432, 9.719], [8.491, 10.263, 0.374], [2.05, 1.182, 10.661], [9.727, 5.087, 10.383], [8.324, 4.266, 1.96], [0.131, 3.21, 8.974], [5.124, 0.381, 3.13], [4.232, 2.224, 0.519], [0.481, 10.41, 1.642], [0.685, 6.895, 2.165], [0.483, 7.481, 4.698], [10.448, 3.229, 6.335], [6.788, 1.694, 7.676], [6.696, 9.249, 4.65], [1.575, 1.535, 7.595], [7.097, 8.011, 7.035], [3.839, 4.069, 5.495], [10.1, 4.987, 4.251], [6.413, 3.668, 3.722], [3.482, 5.859, 7.373], [4.727, 9.271, 0.514], [3.7, 10.47, 9.005], [6.127, 0.589, 10.154], [8.381, 3.983, 8.488], [8.508, 9.788, 8.432], [8.604, 7.112, 9.002], [7.14, 6.126, 3.636], [3.229, 7.008, 1.357], [2.033, 4.903, 3.799], [6.121, 5.691, 1.239], [5.882, 1.754, 5.162], [9.69, 1.17, 7.908], [10.116, 5.868, 6.731], [4.043, 4.853, 10.59], [8.107, 4.37, 5.728], [6.181, 3.185, 9.924], [4.35, 2.005, 8.476], [8.871, 1.152, 2.528], [0.573, 10.543, 4.296], [9.968, 9.007, 6.226], [3.953, 3.087, 2.995], [5.046, 8.315, 2.947], [4.841, 7.852, 5.583], [5.801, 5.575, 5.596], [7.038, 9.755, 2.087], [2.677, 3.493, 9.146], [6.575, 8.611, 9.64], [2.607, 9.57, 2.947], [9.397, 9.098, 2.904], [8.163, 0.449, 5.765], [8.962, 2.356, 10.589], [1.535, 7.644, 7.509], [3.784, 7.833, 8.982], [1.897, 3.897, 0.971], [6.583, 2.085, 1.672]], "Si": [[8.657, 10.359, 2.023], [5.89, 9.701, 3.32], [1.227, 10.447, 0.178], [9.441, 3.687, 9.641], [0.189, 2.317, 7.607], [5.978, 8.846, 6.139], [2.362, 4.605, 10.295], [9.755, 4.616, 5.782], [4.579, 4.994, 6.594], [7.666, 8.346, 8.519], [5.78, 1.988, 0.285], [7.533, 5.672, 1.969], [2.607, 6.838, 8.382], [3.63, 9.14, 9.911], [1.483, 0.035, 2.99], [3.5, 4.359, 3.922], [9.244, 6.631, 10.408], [6.97, 4.773, 4.674], [6.671, 0.891, 6.211]]}}, "run_times": ["melt and quench on the learned potential PET-MAD-S 1.6 (with VASP's single points, to correct its pressure), 6 runs (100 to 103 atoms): 3,030 to 8,190 s each on 4 vCPUs (AMD EPYC, Intel Xeon).", "r²SCAN+rVV10 relaxation in VASP, 6 runs (100 to 103 atoms): 224 to 341 s each on 16 vCPUs (AMD EPYC, Intel Xeon).", "r²SCAN response to a field in VASP, 4 runs (100 to 103 atoms): 756 to 1,686 s each on 16 vCPUs (AMD EPYC, Intel Xeon).", "r²SCAN+rVV10 force constants in VASP, 4 runs (100 to 103 atoms): 463 to 597 s each on 16 vCPUs (AMD EPYC, Intel Xeon).", "r²SCAN+rVV10 elastic constants in VASP, 6 runs (100 to 103 atoms): 526 to 1,036 s each on 16 vCPUs (AMD EPYC, Intel Xeon).", "HSE06 levels in VASP, 4 runs (100 to 103 atoms): 112 to 149 s each on 16 vCPUs (AMD EPYC, Intel Xeon).", "r²SCAN optical spectrum in VASP, 4 runs (100 to 103 atoms): 409 to 705 s each on 16 vCPUs (AMD EPYC, Intel Xeon).", "r²SCAN response to a field in VASP (again, by damped steps, as the Born charges had missed their sum rule) (100 atoms): 1,540 s on 16 vCPUs (Intel Xeon)."]}